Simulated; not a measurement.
{"formula": "NiAlGe", "space_group": "P4/nmm", "property": "Bader charges", "method": {"name": "r²SCAN, with Bader's analysis of the density", "program": "our DFT code", "known_error": "In our tests on over 100 crystals, our DFT code's and VASP's mean charges of an element differed by 0.01 e in the median, and by about 0.3 e at most, in perchlorates, where our DFT code's match a calculation with all the electrons."}, "notes": ["A Bader charge is not an oxidation state: in a salt it's usually smaller, and in an alloy it also counts how the atoms share the space.", "Our own script averages the atoms' charges, and gives any maximum of the density on a bond between two like atoms of a non-metal or metalloid to those atoms.", "Electrons between the atoms, as in an electride, count as an atom's unless the density has a maximum there."], "caution": "The crystal's structure or ground state is in some doubt; see the notes after the results.", "structure": {"origin_choice": 2, "cell": {"a": 3.947, "c": 5.498}, "sites": [["Ni", "2a", 0.75, 0.25, 0], ["Al", "2c", 0.25, 0.25, 0.2738], ["Ge", "2c", 0.25, 0.25, 0.7311]], "relaxed_in": "r²SCAN", "starting_structure": "a calculated one from the Alexandria database"}, "values": {"mean_charges_e": {"Ni": -1.02, "Al": 1.87, "Ge": -0.85}, "mean_basin_volumes_Å3": {"Ni": 14.8, "Al": 7.0, "Ge": 21.1}}, "ground_state": {"method": "r²SCAN", "program": "our DFT code", "energy_above_hull_meV_per_atom": 113, "magnetic_order": "none"}, "notes_on_the_results": {"notes": ["The remaining notes are on the crystal's structure and ground state.", "Another structure of this formula, one from the Materials Project in space group F-43m, lies 84 meV per atom below the crystal."]}, "run_times": {"this_property": ["Our DFT code, r²SCAN single point with Bader charges (6 atoms, 972 k-points): 26 s on 4 vCPUs (Intel Xeon)."]}}